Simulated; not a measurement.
{"formula": "GdGa", "space_group": "Cmcm", "property": "phonon-limited electrical resistivity", "method": {"name": "Harmonic phonons and their coupling to each spin's electrons by linear response in PBEsol, without spin–orbit coupling, and then the Boltzmann equation with the spins held in the ground state's order, whose result our own script scales to the converged plasma energies", "program": "dft", "known_error": "It leaves out magnons and disorder of the spins, and in our tests it gave 0.24 to 0.79 times the measured resistivities of seven magnets that are ordered at 300 K, and Fe's current a polarisation of 21%, against 77% measured in a film (arXiv:2412.20531), but no crystal in those tests has f electrons among its bands."}, "notes": ["The mesh of phonons stands for a supercell 12 Å wide.", "Magnons and disorder of the spins are left out. They add to the resistivity and mix the two spins' currents, the more so the nearer the ordering temperature is, which isn't calculated here. PBEsol treats the f electrons of Gd as ordinary band electrons, which is wrong where they are nearly localised.", "A magnet's phonons are interpolated plainly, with no correction from the mesh for the Fermi surface, which can put λ a fifth or more off.", "These numbers are for spins that are held in order, which can itself make directions differ. If the real crystal orders only below 300 K, or not at all, then at 300 K its current isn't polarised, and any disordered moments may scatter more than the phonons do.", "It's in PBEsol since we don't run r²SCAN's linear response on magnets.", "The remaining notes are on the crystal's structure and ground state.", "r²SCAN can choose the wrong magnetic order in a metal."], "caution": "Some of these results are doubtful; see the notes after them.", "structure": {"cell": {"a": 4.252, "b": 11.096, "c": 4.137}, "sites": [["Gd", "4c", 0, 0.1442, 0.25], ["Ga", "4c", 0, 0.4304, 0.25]], "relaxed_in": "r²SCAN", "starting_structure": "a calculated one from the Materials Project"}, "values": {"resistivity_300K_microohm_cm": 74, "resistivity_by_axis_300K_microohm_cm": {"a": 79, "b": 98, "c": 56}, "current_weighted_mean_free_path_300K_nm": 2.9, "currents_spin_polarisation_towards_the_majority_percent": 23, "largest_size_of_that_polarisation_along_any_direction_percent": 49, "carriers_by_spin": {"majority": {"plasma_energy_eV": 2.5, "states_at_fermi_level_per_eV_per_atom": 0.39, "electron_phonon_coupling_lambda": 0.53, "transport_electron_phonon_coupling": 0.62}, "minority": {"plasma_energy_eV": 1.7, "states_at_fermi_level_per_eV_per_atom": 0.38, "electron_phonon_coupling_lambda": 0.46, "transport_electron_phonon_coupling": 0.48}}}, "measured": ["The measured Curie temperature is 183 K (quoted by Susilo et al., Journal of Physics: Conference Series, 2012)."], "ground_state": {"method": "r²SCAN", "program": "dft", "energy_above_hull_meV_per_atom": 0, "magnetic_order": "ferromagnetic"}, "notes_on_the_results": {"notes": ["The values aren't for the structure given, but for the one to which it relaxes again in PBEsol, where its volume is 2.8% smaller. The moments within its atoms' spheres are 2% below the ground state's, and its net moment is 7.50 μB per formula unit, against the ground state's 7.66.", "The resistivity that is given without an axis is the inverse of the conductivity's mean over directions, any mean free path is a mean too, and each plasma energy a root mean square. The mean free path is so short that a real crystal's resistivity would begin to saturate.", "The current is shared between the spins by Ziman's formula, as if only phonons scattered, and no collision flipped a spin. Its polarisation is then +23% in the mean over directions, and runs from −29% to +49% with the direction.", "Any mean free path isn't scaled to the converged plasma energies, and its convergence wasn't checked. With an eighth of the points on the mesh for the Fermi surface, the resistivity differs by up to 5%. For any spin that carries much of the current, the full mesh's density of states is within 3% of the converged one. The phonons' own mesh wasn't refined. The phonons were calculated directly at none of the wavevectors that would double the primitive cell, so an instability there could be missed.", "The remaining notes are on the crystal's structure and ground state.", "Learned potentials relaxed some other structures of this formula and put them higher, and DFT didn't calculate them, so one may still be lower."]}, "run_times": {"this_property": ["PBEsol single point (4 atoms, 120 k-points, spin-polarised): 4 s on 4 vCPUs (Intel Xeon 6975P-C).", "PBEsol relaxation, 2 runs (4 atoms, spin-polarised, 5 steps): 19 s (400 k-points) and 71 s (2,160 k-points) on 4 vCPUs (Intel Xeon 6975P-C).", "PBEsol DFPT electron–phonon coupling with its ground state and Boltzmann resistivity (4 atoms, 9×9×9 k-mesh, 3×3×3 q-mesh, 20×20×20 fine k- and q-mesh, spin-polarised): 22 min on 60 vCPUs (Intel Xeon).", "Together these used 22 vCPU-hours."]}}